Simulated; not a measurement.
{"formula": "InGaAs2", "space_group": "P-4m2", "property": "lattice thermal conductivity", "of": {"temperature_K": 600}, "method": {"name": "the phonons' Boltzmann equation with three-phonon, four-phonon and isotope scattering, and wave-like tunnelling between branches, on forces from r²SCAN+rVV10", "program": "The DFT code, phono3py 4.13 and FourPhonon 1.3, with our own scripts for the force constants", "known_error": "In our test of r²SCAN near 300 K on 44 crystals that are bonded in three dimensions, it lay typically 13% above single crystals' measured values and 50% above polycrystals', and one in ten was off by a factor of 2."}, "notes": ["In and Ga are ordered here on sites with like surroundings, over which a real sample may mix them at random. The conductivity is the ordered model's. Scattering by disorder is left out, so the disordered alloy's may be several times lower, above all where it mixes unlike masses.", "The conductivity is a mean over directions, for the perfect lattice as it is at 0 K, whether or not that survives to this temperature.", "The force constants were fitted to the forces in 128 randomly displaced supercells, with Born charges found by perturbation theory with r²SCAN.", "The strongest bonds set the cubic forces' share, which says little of a loosely held atom.", "The carriers' medians are weighted by the heat that each mode carries, and that of the free path needn't be the product of the other two. These medians follow whichever modes still carry the heat, so more scattering can raise them.", "Branches are counted from the lowest at each wavevector.", "The phonons' mesh has 3,757 wavevectors, and a listed mode's share of the heat is that of all its equivalent wavevectors together. The modes nearest Γ also stand for the longer waves that the mesh misses, so their shares, and those of the lowest frequencies, depend on the mesh. The four-phonon rates are sampled at random, so the lifetime and share of a mode that is scattered mostly that way can be far off.", "Tunnelling between branches is in the conductivity, and is left out of the shares of the heat and of the medians. Tunnelling isn't calculated again for any figure in grains, with one isotope or without four-phonon scattering.", "The grains' walls are taken to scatter every phonon.", "Wavevectors q are in the reciprocal axes of the conventional cell."], "caution": "The crystal's structure or ground state is in some doubt; see the notes after the results.", "structure": {"cell": {"a": 4.136, "c": 5.898}, "sites": [["In", "1a", 0, 0, 0], ["Ga", "1c", 0.5, 0.5, 0.5], ["As", "2g", 0, 0.5, 0.2702]], "relaxed_in": "r²SCAN+rVV10", "starting_structure": "a calculated one from the Materials Project"}, "values": {"conductivity_W_per_m_K": 9.1, "conductivity_by_axis_W_per_m_K": {"a": 9.4, "b": 9.4, "c": 8.3}, "isotopically_pure_conductivity_W_per_m_K": 9.1, "conductivity_in_100_nm_grains_W_per_m_K": 4.8, "lattice_thermal_diffusivity_mm2_per_s": 5.6, "isochoric_heat_capacity_MJ_per_m3_K": 1.62, "heat_carriers": {"median_free_path_nm": 100, "median_speed_km_per_s": 2.3, "median_lifetime_ps": 42, "percent_of_heat_capacity_that_carries_half_the_heat": 1.2}, "frequency_below_which_heat_is_carried_cm-1": {"50%": 43, "90%": 108}, "percent_of_heat_by_frequency_cm-1": {"0 to 20": 12, "20 to 40": 32, "40 to 60": 27, "60 to 80": 11, "80 to 100": 6, "100 to 120": 5, "120 to 140": 3, "over 140": 4}, "percent_of_heat_by_branch": {"1": 28, "2": 26, "3": 24, "4": 6, "5": 13, "6": 1, "7 to 12": 2}, "modes_that_carry_the_most_heat": [{"branch": 3, "at": "q = (1/17, 0, 1/13)", "equivalent_wavevectors": 8, "frequency_cm-1": 31, "speed_km_per_s": 4.8, "lifetime_ps": 92, "percent_of_heat": 3.3}, {"branch": 3, "at": "q = (1/17, 0, 0)", "equivalent_wavevectors": 4, "frequency_cm-1": 22, "speed_km_per_s": 4.6, "lifetime_ps": 150, "percent_of_heat": 3.0}, {"branch": 3, "at": "q = (1/17, 1/17, 1/13)", "equivalent_wavevectors": 8, "frequency_cm-1": 36, "speed_km_per_s": 4.4, "lifetime_ps": 86, "percent_of_heat": 2.3}, {"branch": 3, "at": "q = (1/17, 1/17, 0)", "equivalent_wavevectors": 4, "frequency_cm-1": 28, "speed_km_per_s": 4.2, "lifetime_ps": 150, "percent_of_heat": 2.1}, {"branch": 2, "at": "q = (1/17, 0, 1/13)", "equivalent_wavevectors": 8, "frequency_cm-1": 15, "speed_km_per_s": 2.3, "lifetime_ps": 200, "percent_of_heat": 1.6}, {"branch": 1, "at": "q = (1/17, 0, 1/13)", "equivalent_wavevectors": 8, "frequency_cm-1": 14, "speed_km_per_s": 2.1, "lifetime_ps": 210, "percent_of_heat": 1.5}, {"branch": 3, "at": "q = (2/17, 1/17, 1/13)", "equivalent_wavevectors": 16, "frequency_cm-1": 52, "speed_km_per_s": 4.2, "lifetime_ps": 35, "percent_of_heat": 1.5}, {"branch": 1, "at": "q = (1/17, 0, 0)", "equivalent_wavevectors": 4, "frequency_cm-1": 9, "speed_km_per_s": 2.0, "lifetime_ps": 390, "percent_of_heat": 1.5}], "heat_capacity_weighted_anharmonic_linewidth_percent_of_frequency": 1.9, "cubic_forces_at_classical_thermal_displacements_percent_of_harmonic": 24, "four_phonon_percent_of_heat_carrying_phonons_scattering": 21, "tunnelling_percent_of_conductivity": 1}, "ground_state": {"method": "r²SCAN+rVV10", "program": "dft", "energy_above_hull_meV_per_atom": 23, "magnetic_order": "none"}, "notes_on_the_results": {"notes": ["The conductivity would be 30% higher without four-phonon scattering, and 2% lower in the relaxation-time approximation.", "Our own correction for the longest sound waves, which phono3py's mesh samples poorly, gives 9% of the conductivity.", "A separate calculation of its harmonic spectrum, by frozen waves, found no imaginary mode at its own wavevectors.", "The remaining notes are on the crystal's structure and ground state.", "Another structure of this formula, one from Alexandria in space group I-42d, lies 15 meV per atom below the crystal.", "In r²SCAN+rVV10, a gap as narrow as this crystal's is often half the real one, or less."]}, "run_times": {"this_property": ["Drawing of randomly displaced supercells: 1 s on 4 vCPUs (AMD EPYC).", "r²SCAN+rVV10 single point, 130 runs: from 10 s (16 atoms, 48 k-points) to 63 s (32 atoms, 81 k-points) on 16 vCPUs (AMD EPYC), summing to 45 min.", "r²SCAN+rVV10 single point, 2 runs (16 atoms, 3×3×3 k-mesh): 15 to 16 s each on 4 vCPUs (AMD EPYC).", "r²SCAN DFPT permittivity and Born charges with their ground state (4 atoms, 392 k-points, further k-points of its own for the field's response): 67 s on 4 vCPUs (AMD EPYC).", "phono3py and FourPhonon, phonon Boltzmann transport with three-phonon scattering and randomly sampled four-phonon processes, after a fit of force constants to given forces (4 atoms, 3,757 three-phonon q-points): 2.1 min on 16 vCPUs (Intel Xeon).", "Together these used 13 vCPU-hours."]}}